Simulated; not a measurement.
{"formula": "PdGa3", "space_group": "Pnma", "property": "Bader charges", "method": {"name": "r²SCAN, with Bader's analysis of the density", "program": "our DFT code", "known_error": "In our tests on over 100 crystals, our DFT code's and VASP's mean charges of an element differed by 0.01 e in the median, and by about 0.3 e at most, in perchlorates, where our DFT code's match a calculation with all the electrons."}, "notes": ["A Bader charge is not an oxidation state: in a salt it's usually smaller, and in an alloy it also counts how the atoms share the space.", "Our own script averages the atoms' charges, and gives any maximum of the density on a bond between two like atoms of a non-metal or metalloid to those atoms.", "Electrons between the atoms, as in an electride, count as an atom's unless the density has a maximum there."], "values": {"mean_charges_e": {"Pd": -0.83, "Ga": 0.28}, "mean_basin_volumes_Å3": {"Pd": 18.7, "Ga": 15.8}}, "structure": {"cell": {"a": 6.513, "b": 7.962, "c": 5.108}, "sites": [["Pd", "4c", 0.1456, 0.25, 0.0663], ["Ga", "4c", 0.5457, 0.25, 0.9319], ["Ga", "8d", 0.1642, 0.5323, 0.8343]], "relaxed_in": "r²SCAN", "starting_structure": "a guess, made by putting other elements into a known structure and scaling its cell"}, "ground_state": {"method": "r²SCAN", "program": "our DFT code", "energy_above_hull_meV_per_atom": 58, "magnetic_order": "none"}, "notes_on_the_results": {"notes": ["The remaining notes are on the crystal's structure and ground state.", "Another structure of this formula, one from Alexandria in space group Cmcm, lies 25 meV per atom below the crystal."]}, "run_times": {"this_property": ["Our DFT code, r²SCAN single point with Bader charges (16 atoms, 350 k-points): 23 s on 16 vCPUs (Intel Xeon)."]}}